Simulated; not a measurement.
{"material": "amorphous La₅₀Zr₅₀ oxynitride with 25% N", "nominal_atomic_percent": {"La": 19.57, "N": 15.22, "O": 45.65, "Zr": 19.57}, "how_its_cells_were_made": "The learned potential PET-MAD-S 1.6 cooled 6 melts of about 99 atoms (starting temperature 4000 to 4300 K) at 88 to 94 K/ps, with its pressure corrected to DFT's, to 45% of their starting temperature, and then to 300 K in a few ps. VASP, in r²SCAN+rVV10 without spin, then relaxed each glass's atoms and volume at 0 K. Springs kept the hot anions from pairing. So fast a quench leaves more disorder than a real glass has, and the composition may really crystallise or unmix.", "cell": "Number 6 of 6. One cell's values scatter about the glass's.", "atoms_in_the_cell": {"La": 19, "N": 15, "O": 46, "Zr": 20}, "structure": {"method": "A learned potential's quench, last relaxed in r²SCAN+rVV10 by our DFT code.", "cubic_cell_side_angstrom": 11.516, "positions_angstrom": {"La": [[0.49, 5.58, 2.48], [8.04, 9.36, 5.24], [2.8, 3.85, 11.37], [7.45, 0.75, 11.24], [6.99, 2.96, 5.53], [7.6, 6.46, 7.9], [10.93, 8.55, 7.53], [10.68, 2.36, 5.24], [0.55, 4.53, 7.84], [10.97, 2.95, 11.47], [4.58, 9.82, 9.83], [0.63, 10.59, 3.97], [0.01, 10.23, 10.94], [4.31, 4.97, 8.13], [8.53, 3.47, 2.39], [1.93, 6.97, 5.33], [2.98, 8.52, 2.03], [9.24, 6.37, 11.26], [2.12, 11.09, 6.84]], "N": [[8.14, 8.17, 1.72], [3.05, 0.72, 4.92], [7.5, 11.16, 1.81], [6.32, 4.67, 3.59], [4.84, 4.77, 0.78], [6.53, 8.66, 7.74], [11.18, 7.6, 0.53], [9.61, 6.55, 3.47], [10.83, 2.35, 8.93], [10.91, 10.41, 1.66], [9.4, 4.75, 7.41], [6.13, 5.85, 9.9], [3.31, 3.48, 3.86], [1.45, 1.29, 11.11], [0.83, 8.13, 3.27]], "O": [[3.66, 2.15, 1.41], [8.73, 4.1, 10.5], [0.12, 4.78, 4.74], [5.72, 1.75, 3.79], [4.92, 9.94, 2.54], [8.94, 8.04, 9.28], [6.11, 5.04, 6.46], [0.31, 1.43, 3.48], [1.4, 2.24, 6.79], [0.43, 11.25, 8.64], [2.67, 4.7, 6.52], [11.13, 0.15, 6.12], [4.75, 3.27, 9.96], [5.62, 10.39, 5.24], [8.91, 1.52, 3.89], [2.58, 9.96, 11.39], [6.54, 7.46, 4.48], [4.93, 8.33, 0.37], [3.15, 6.25, 9.82], [2.17, 3.47, 9.16], [1.24, 9.13, 6.0], [4.82, 0.44, 10.91], [3.26, 0.67, 8.68], [7.63, 5.4, 1.14], [0.06, 6.54, 6.72], [2.43, 6.51, 0.8], [6.3, 11.41, 8.76], [6.63, 2.72, 1.07], [8.79, 1.79, 7.04], [0.2, 5.28, 10.24], [8.92, 4.05, 4.77], [9.06, 7.5, 6.24], [9.28, 11.19, 9.73], [7.05, 2.51, 9.39], [4.82, 2.55, 7.05], [3.69, 6.89, 3.69], [9.4, 1.61, 1.01], [9.03, 10.2, 7.28], [2.63, 11.46, 2.42], [6.89, 9.85, 10.83], [9.74, 10.0, 3.95], [10.28, 4.63, 1.32], [0.72, 8.41, 9.44], [1.25, 3.48, 1.62], [4.22, 7.01, 6.38], [3.7, 9.56, 7.71]], "Zr": [[4.64, 6.47, 11.22], [9.32, 0.1, 2.49], [5.14, 1.55, 8.88], [1.15, 6.94, 10.72], [6.53, 4.07, 10.95], [7.86, 9.75, 8.97], [7.7, 6.57, 2.85], [5.02, 8.86, 6.5], [6.6, 9.43, 1.32], [5.2, 5.98, 4.73], [3.13, 2.73, 5.81], [10.45, 8.46, 2.31], [3.06, 0.34, 0.43], [10.1, 0.4, 7.87], [1.41, 1.6, 9.09], [9.94, 5.75, 5.4], [8.96, 3.21, 8.61], [2.14, 2.1, 2.87], [4.7, 0.02, 3.85], [5.09, 3.44, 2.44]]}}, "density": {"method": "The volume that VASP's r²SCAN+rVV10 gave after the learned potential's quench.", "known_error": "It was 4% from the measured density (root mean square) in 45 oxide glasses and dense films.", "g_per_cm3": 5.88}, "thermal_conductivity": {"method": "Calculated by the harmonic theory of Allen and Feldman, in r²SCAN+rVV10 without spin, by our plane-wave PAW DFT code. That relaxed the cell's atoms again at its volume, to 0.003 eV/Å, and found its force constants by perturbation theory, at 500 eV and Γ. They were interpolated to 4×4×4 wavevectors, with the long-ranged forces of the Born charges. A mode's diffusivity sums its couplings to the others by the heat flux, and we gave that sum's delta function a Gaussian's standard deviation of 0.94 meV, which is four spacings of the lower half of the modes. The modes have Bose–Einstein statistics, and the structure is frozen at every temperature. Anharmonicity, the long free paths of sound waves, any electrons' heat and a film's interfaces are left out.", "known_error": "It usually reads low, and it failed its check on films. For about 55 bulk oxide glasses at room temperature, it gave a median 0.8 of the measured value, and 0.65 to 1.1 for eight in ten. About a quarter of those were measured as diffusivities, which we multiplied by our own heat capacities. For 19 oxide and nitride films the median was 0.8 too, but that range was 0.5 to 1.6, and it predicted the changes between one laboratory's films no better than assuming none. In–Zn and In–Ga–Zn oxides read 0.45 to 0.75, and no oxide of Hf or Zr could be checked. Other temperatures are nearly unchecked, and the cold values can be much lower still, as Si₃N₄'s was at 100 K.", "cautions": ["Some of these results are doubtful; see the notes after them."], "at_300_k_w_per_m_k": 0.782, "along_x_y_and_z_at_300_k_w_per_m_k": [0.749, 0.812, 0.784], "by_temperature_w_per_m_k": {"100 K": 0.419, "150 K": 0.566, "200 K": 0.667, "250 K": 0.735, "300 K": 0.782, "400 K": 0.837, "500 K": 0.867, "600 K": 0.884}, "notes_on_the_results": {"cautions": ["In this cell, the Bragg reflections are near or over our limit for a glass, so there may be some crystalline order."]}}, "dielectric_response": {"method": "Perturbation theory in r²SCAN+rVV10 by our DFT code, on a shifted 2×2×2 mesh, with the ions' part from the harmonic modes at Γ. One soft mode can dominate that part in a cell.", "known_error": "These weren't themselves checked against measurements. In 356 oxide cells both constants were a median 2% above those of a method in VASP, whose static constant erred by about 25% against measured oxides. That one was 1.6 to 1.8 times too high for five of nine films with much La or Zr, and only 0.4 to 0.6 of the four highest measured constants, those of Nb₂O₅, SrTa₂O₆, LaLuO₃ and a bismuth borate.", "electronic_dielectric_constant": 5.17, "static_dielectric_constant": 24.3, "mean_born_charges_e": {"La": 4.18, "N": -3.25, "O": -2.71, "Zr": 4.7}}, "run_times": ["r²SCAN+rVV10 relaxation, perturbation theory with a field and Allen–Feldman sums in our DFT code (100 atoms): 659 s on 16 vCPUs (AMD EPYC)."]}